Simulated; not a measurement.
{"property": "core-level binding energies and their shifts (XPS)", "surface": "bare zinc-blende ZnS(110)", "species": "aniline (aniline), adsorbed whole. Its N is bonded to 1 Zn of the surface. It donates 1 hydrogen bond.", "structure_from": "r²SCAN+rVV10 in our DFT code relaxed it, after a search with a learned potential. It's the lowest structure found in which the adsorbate stays whole, and its reactions, which may lead lower, weren't searched for. In that functional it lies at -1.32 eV from the clean slab and the free adsorbate.", "series": ["Core levels after adsorption of aniline on the bare (110) faces of zinc-blende semiconductors, changing the compound"], "slab": "The slab was cut from the bulk crystal, with 5 atomic layers and a bare, relaxed back. The lowest 2 are held. Here its cell has 30 Zn, 30 S, N, 6 C and 7 H in all, on 1.22 nm², which makes 0.82 of the added species per nm².", "definition": "A binding energy is the energy that takes one electron out of that atom's core shell, with the other electrons relaxed and the nuclei held, as in the main line of an X-ray photoelectron spectrum (XPS). It counts from the clean face's vacuum level, with the substrate's own lines held where they are on the clean face, as spectra are aligned in practice. A measured spectrum counts from the sample's Fermi level, and so lies several eV lower, so it's the distances between the lines here, the substrate's included, that compare with one. A shift is this line less the other, so that a positive one is a higher binding energy. Its initial-state part is the change in the depth of the shell's Kohn–Sham level without a hole, and its final-state part is the rest, which is negative where the hole is better screened. Satellites, multiplets and vibrations are left out.", "method": "Plane-wave PAW DFT in VASP 6.6.1, in r²SCAN, HSE06 and PBEsol, all on that one structure, with a cutoff of 450 eV, real-space projectors, Gaussian smearing of 0.05 eV, a shifted 2×2 mesh, and the Coulomb kernel cut off across the vacuum. The PAW files are Zn, S_GW, N_GW, C and H. Each energy is the difference of two self-consistent total energies, with and without the hole (ΔSCF). The hole is spherical and has no spin, and the rest of the core is frozen. The runs have no spin. The electron leaves the slab. Our own classical correction turns the thin slab, with a hole in every cell, into a thick solid with one hole. It treats the hole as a charge in a layered dielectric (after Komsa and Pasquarello, Phys. Rev. Lett. 110, 095505, 2013), whose permittivity is the slab's own answer to a field in r²SCAN. With a hole the bands' fillings are held, with few or no empty bands, so VASP's warnings of too few bands and of their order are expected. The energy is minimised until a step gains under 3 meV, or for at most 16 steps (twice, if those still gain over 30), in PBEsol from the ground state's orbitals, and then in each other functional from the last one's. That aims at the state which grows out of the ground state, though where the hole pulls an empty level down, electrons can drift into it. HSE06 took one point of that mesh, plus r²SCAN's change from there to the whole mesh. Charges are Bader's, from critic2, and count the hole's own. They're only a rough guide to a shift, since a hole makes its atom's basin swell, and the border between two atoms of one element moves easily. So a species' gain of Bader electrons overstates what the hole draws from the slab, most of all where its atom is bonded to the surface. A bond here is a distance within about 0.4 Å of the sum of two covalent radii.", "scale": "The calculation gives only differences, so each functional is made to match one measured line of each element, which no shift depends on: N 1s at 405.52 eV in NH3 gas (as given by Jana and Herbert, 2023); C 1s at 290.84 eV in CH4 gas (as given by Wang and Chong, 2025); Zn 2p3/2 at 1021.8 eV from the Fermi level in zinc (as given by the X-Ray Data Booklet), with HSE06 made to match r²SCAN on ZnMe2 gas instead; S 2p3/2 at 170.2 eV in H2S gas (as given by Jolly, 1980). ", "known_errors": "Our lab check was on bare and ended faces of Si, Ge, diamond and SiC, small organic molecules on Si and Ge, and bare III–V faces. r²SCAN missed 31 measured shifts between two lines of one element in one sample by 0.12 eV on average, or 25% of their mean size (HSE06 by 0.12 eV and PBEsol by 0.14 eV), and by 0.6 at most, and had the right sign in 24 of the 25 of 0.2 eV or more. It missed 6 distances between lines of unlike elements by 0.17 eV on average, or 0.06% (HSE06 by 0.16 eV and PBEsol by 0.24 eV), and by 0.3 at most. In a change of those from one species or surface to another it missed by 0.23 eV, or 25% of the changes' mean size. That met our own marks. It had no case like this one, with such a species on this sort of substrate, so these values' errors may be larger. The scale of Zn is set in a metallic crystal, and carries over to other materials less well. On such scales r²SCAN's binding energies of gases were off from measurements by -0.1 to +0.1 eV for Sn, -1.2 to -0.3 eV for Ti, -1.1 to -0.3 eV for Cr, +0.3 to +0.4 eV for Fe and +0.2 to +0.9 eV for Co (at most 0.3%), and no other element was tested. A distance between such a line and another element's has that error too, and shifts between like compounds should be surer. On the molecules by which we chose the PAW files, r²SCAN's shifts differed on average from those of all-electron PySCF, whose whole core relaxes, by 0.04 eV for N (1%; 8 molecules; 0.02 eV in the final-state part alone), 0.05 eV for C (1%; 10 molecules; 0.03 eV in the final-state part alone), 0.14 eV for Zn (6%; 3 molecules; 0.29 eV in the final-state part alone) and 0.29 eV for S (6%; 6 molecules; 0.05 eV in the final-state part alone). In tests on a few insulators and semiconductors, a line moved by 0.03 eV on average and 0.16 at most with the holes twice as far apart, at the same coverage (21 holes, in PBEsol); by 0.03 eV on average and 0.10 at most with a thicker slab (9 holes, in PBEsol); by 0.01 eV on average and 0.08 at most with a finer k-mesh (15 holes, in PBEsol); by 0.03 eV on average and 0.13 at most with a cutoff of 600 eV and exact projectors (9 holes, in r²SCAN). Between our thin slabs of one compound, the distance of the substrate's own lines from each other varies by up to about 0.4 eV (0.7 in SrTiO₃). No shift of a surface species from a free molecule was checked against measurements, and such a one also has the error of the face's vacuum level. The lines are for this coverage, and include the field of the species in the other cells. In three PBEsol tests outside metals, a quarter of the coverage moved a line by 0.14 to 0.37 eV, or 14 to 27% of the species' change to the vacuum level. A line also depends on its structure: bonds 0.02 Å shorter moved one molecule's Hf 4f by 0.22 eV.", "substrate": {"about": "Its own lines are of a hole on one atom near the clean slab's middle, which is only 4 Å under its outermost atoms, moved by their initial-state shifts to the mean of that element's atoms there.", "binding_energy_eV": {"Zn 2p3/2": {"r²SCAN": 1027.33, "HSE06": 1027.37, "PBEsol": 1027.2}, "S 2p3/2": {"r²SCAN": 167.08, "HSE06": 167.06, "PBEsol": 167.17}}, "electronic_permittivity_in_the_slab's_middle_in_r²SCAN": 5.6, "change_of_the_vacuum_level_from_the_clean_face's_in_r²SCAN_eV": -0.86}, "lines": [{"line": "N 1s", "atom": "N1", "which_is": "N in aniline, bonded to 2 H and C, and to Zn of the surface", "atoms_like_it_with_itself": 1, "bond_lengths_ang": {"H": [1.01, 1.02], "C": [1.43], "surface Zn": [2.17]}, "hydrogen_bonds": ["donated to S, 2.51 Å from the H"], "height_over_the_clean_face's_outermost_heavy_atom_ang": 1.4, "binding_energy_eV": {"r²SCAN": 405.64, "HSE06": 405.67, "PBEsol": 405.6}, "shifts": [{"from": "free aniline's N bonded to 2 H and C", "eV": {"r²SCAN": 0.36, "HSE06": 0.39, "PBEsol": 0.29}, "initial-state_part_in_r²SCAN_eV": 2.07, "final-state_part_in_r²SCAN_eV": -1.71}], "in_r²SCAN": {"bader_charge_without_and_with_the_hole_e": [-1.27, -1.3], "species'_gain_of_bader_electrons_with_the_hole": 0.21, "correction_for_the_hole's_images_already_included_eV": 2.67}}, {"line": "C 1s", "atom": "C2", "which_is": "C in aniline, bonded to 2 C and N", "atoms_like_it_with_itself": 1, "bond_lengths_ang": {"C": [1.39, 1.4], "N": [1.43]}, "height_over_the_clean_face's_outermost_heavy_atom_ang": 2.1, "binding_energy_eV": {"r²SCAN": 291.34, "HSE06": 291.42, "PBEsol": 291.34}, "shifts": [{"from": "free aniline's C bonded to N and 2 C", "eV": {"r²SCAN": 0.01, "HSE06": 0.01, "PBEsol": -0.06}, "initial-state_part_in_r²SCAN_eV": 1.41, "final-state_part_in_r²SCAN_eV": -1.4}], "in_r²SCAN": {"bader_charge_without_and_with_the_hole_e": [0.27, -0.86], "species'_gain_of_bader_electrons_with_the_hole": 0.16, "correction_for_the_hole's_images_already_included_eV": 2.84}}, {"line": "C 1s", "atom": "C3", "which_is": "C in aniline, bonded to H and 2 C", "atoms_like_it_with_itself": 5, "bond_lengths_ang": {"H": [1.08], "C": [1.39, 1.39]}, "height_over_the_clean_face's_outermost_heavy_atom_ang": 3.1, "binding_energy_eV": {"r²SCAN": 290.14, "HSE06": 290.2, "PBEsol": 290.16}, "shifts": [{"from": "free aniline's C bonded to H and 2 C (the one at 289.86 eV in r²SCAN, 1.39 and 1.40 Å from its heavy neighbours)", "eV": {"r²SCAN": 0.28, "HSE06": 0.29, "PBEsol": 0.2}, "initial-state_part_in_r²SCAN_eV": 1.46, "final-state_part_in_r²SCAN_eV": -1.18}], "in_r²SCAN": {"bader_charge_without_and_with_the_hole_e": [0.02, -1.25], "species'_gain_of_bader_electrons_with_the_hole": 0.15, "range_of_the_like_atoms'_initial-state_shifts_from_this_one_eV": [-0.16, 0.07], "correction_for_the_hole's_images_already_included_eV": 2.9}}, {"line": "Zn 2p3/2", "atom": "Zn4", "which_is": "surface Zn bonded to 3 S, and to N of the species", "atoms_like_it_with_itself": 1, "bond_lengths_ang": {"S": [2.29, 2.31, 2.33], "species N": [2.17]}, "height_over_the_clean_face's_outermost_heavy_atom_ang": -0.2, "binding_energy_eV": {"r²SCAN": 1027.12, "HSE06": 1027.16, "PBEsol": 1027.03}, "shifts": [{"from": "the substrate's own line", "eV": {"r²SCAN": -0.21, "HSE06": -0.21, "PBEsol": -0.18}, "initial-state_part_in_r²SCAN_eV": -0.45, "final-state_part_in_r²SCAN_eV": 0.24}], "in_r²SCAN": {"bader_charge_without_and_with_the_hole_e": [0.97, 1.47], "correction_for_the_hole's_images_already_included_eV": 2.43}}], "agreement_of_the_functionals": {"shifts_whose_sign_they_agree_on": 3, "shifts_whose_sign_they_disagree_on": 0, "other_shifts_within_0.1_eV_of_zero_in_one_or_more": 1, "their_mean_span": "0.07 eV, or 33% of the shifts' mean size"}, "clean_face's_top_atoms'_binding_energies_in_r²SCAN_eV": ["Zn bonded to 3 S, 0.5 Å deep: 1027.67", "Zn bonded to 4 S, 2.0 Å deep: 1027.29"], "structure": {"about": "In Å, with z along the outward normal. The atoms with lines are numbered, and the rest of the species and the slab's nearest atoms follow.", "cell_ang": [[11.391, 0.0, 0.0], [0.0, 10.739, 0.0], [0.0, 0.0, 23.0]], "atoms": ["N1 0.00 0.00 0.00", "C2 -1.14 -0.43 0.74", "C3 -1.01 -1.41 1.71", "Zn4 0.41 -1.35 -1.65", "C -2.41 0.05 0.41", "C -3.54 -0.46 1.05", "C -3.41 -1.46 2.01", "C -2.14 -1.92 2.34", "H 0.83 0.04 0.58", "H -0.15 0.93 -0.40", "H -2.51 0.86 -0.31", "H -4.51 -0.07 0.79", "H -4.28 -1.87 2.49", "H -2.03 -2.70 3.09", "H -0.03 -1.80 1.95", "S -1.39 -2.74 -1.46", "S 2.36 -2.56 -1.38", "S 0.50 0.15 -3.43", "S -1.35 2.85 -1.49", "Zn -3.26 -1.55 -1.79", "S -3.27 0.14 -3.38", "Zn -1.38 1.51 -3.41", "S 2.41 2.75 -1.41", "S -5.22 -2.62 -1.40", "S -5.17 2.76 -1.40", "Zn 0.57 3.88 -2.02", "Zn -3.30 3.86 -2.00", "Zn -1.39 -3.84 -3.44", "Zn 2.39 -3.78 -3.33"]}, "run_times": ["the ground state of a slab in VASP, in PBEsol and then r²SCAN, with its answer to a field (74 atoms): 1,048 s on 16 vCPUs (AMD EPYC).", "the ground state of a slab in VASP, in PBEsol and then r²SCAN and then HSE06 (74 atoms): 916 s on 16 vCPUs (Intel Xeon).", "a core hole of a slab in VASP, in PBEsol and then r²SCAN, 4 runs (74 atoms): 312 to 456 s each on 16 vCPUs (AMD EPYC, Intel Xeon).", "a core hole of a slab in VASP, in PBEsol and then r²SCAN and then HSE06, 4 runs (74 atoms): 721 to 1,373 s each on 16 vCPUs (AMD EPYC, Intel Xeon)."]}